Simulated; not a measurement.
{"formula": "GdCoGe", "space_group": "Pnma", "property": "magnetic ground state among collinear orders", "method": {"name": "r²SCAN", "program": "dft", "known_error": "On metals of V to Ni other than oxides and halides in our tests, it told rightly whether a magnet has a net moment or is an antiferromagnet in 82 of 96, made strong magnets' net moments 14% too large on average, and gave moments to 13 of 22 that have no magnetic order. Its competing phases and elements may have used one too. Put on one zero, their energies agreed within 0.13 meV per atom in nine of ten, but about one magnetic run in fifty ended in another state."}, "notes": ["The moments are spins alone, and a site's is that within a sphere whose radius is about 0.4 of its atom's shortest bond.", "r²SCAN puts the magnetic metals Cr, Fe and Co too low in energy beside many of their compounds, so one that has been made can seem unstable, most of all where that element is among its competing phases.", "Plain r²SCAN's moments in the antiferromagnetic metals that we tested were about right where the measured ones are large, but 1 to 2 μB too high where those are about 2 μB or less. Plain r²SCAN also gives moments, small or large, to many metals that have no magnetic order."], "caution": "Some of these results are doubtful; see the notes after them.", "values": {"magnetic_order": "antiferromagnetic", "kind_of_order_is_decided_in_this_method": true, "net_moment_μB_per_formula_unit": 0.0, "site_moments_μB": {"Gd": [7.12, -7.12], "Co": [1.44, -1.44]}, "list_of_orders": [{"order": "the ground state's order (spins opposed in half of the Co–Co pairs at 3.27 Å, 2/3 at 4.41 Å and 2/3 of the Co–Gd pairs at 2.91 Å)", "energy_meV_per_magnetic_atom": -18.7}, {"order": "spins opposed in half of the Co–Co pairs at 3.27 Å, 1/3 at 4.41 Å and 2/3 of the Co–Gd pairs at 2.91 Å", "energy_meV_per_magnetic_atom": -17.4}, {"order": "spins opposed in none of the Co–Co pairs at 3.27 Å, all at 4.41 Å and half of the Co–Gd pairs at 2.91 Å", "energy_meV_per_magnetic_atom": -7.2}, {"order": "Co opposed to Gd (spins opposed in none of the Co–Co pairs at 3.27 Å, none at 4.41 Å and all of the Co–Gd pairs at 2.91 Å)", "energy_meV_per_magnetic_atom": 0}, {"order": "spins opposed in all of the Co–Co pairs at 3.27 Å, 2/3 at 4.41 Å and 2/3 of the Co–Gd pairs at 2.91 Å", "energy_meV_per_magnetic_atom": 19.4}]}, "structure": {"cell": {"a": 7.084, "b": 4.301, "c": 7.192}, "sites": [["Gd", "4c", 0.018, 0.25, 0.1995], ["Co", "4c", 0.3455, 0.25, 0.9373], ["Ge", "4c", 0.2019, 0.25, 0.6016]], "relaxed_in": "r²SCAN", "starting_structure": "a calculated one from the Open Quantum Materials Database"}, "ground_state": {"method": "r²SCAN", "program": "dft", "energy_above_hull_meV_per_atom": 37}, "notes_on_the_results": {"notes": ["By their coarse meshes of k-points, the list's energies can be several meV off.", "Another structure of this formula, one built by analogy with a form of CeCoGe, in space group P4/nmm, lies 20 meV per atom below the crystal.", "Co spins are opposed in half of the Co–Co pairs at 3.20 Å and in all at 4.30 Å. Gd spins are opposed in half of the Gd–Gd pairs at 3.59 Å and in none at 3.62 Å. The spins form alternating (011) layers, 1.1 to 1.4 Å apart.", "This is the lowest state found from 52 collinear starts. The list's distances and energies, per Gd or Co atom, are from rougher runs with fewer k-points, on the structure relaxed from parallel spins. With the two compared states relaxed and with the full k-points, this state lies 24 meV per Gd or Co atom below the state that parallel spins led to. Some spins of a parallel start turned over by themselves, so there is no relaxed parallel state to compare with. The list leaves out further states, from −4.8 up.", "In its magnetic order, a distortion strains the crystal by up to 0.4% and shifts atoms by up to 0.01 Å, which is averaged out in the structure that is given."]}}